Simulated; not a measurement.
{"series": "interstitial O in a stack of amorphous HfO₂ on amorphous InGa₃Zn₂O₈, by its depth at interface 2, amorphous InGa₃Zn₂O₈ over amorphous HfO₂", "what_changes": "its depth, and with it the local bonds and strain, and the potential of any built-in field, which in a glass is an accident of this small cell", "about": "These values are gathered from the members' own records, and the series may have further members that aren't given here. A pair of members is compared in the methods that have both. The methods disagree on it if two put it in opposite orders, each by more than any stated margin, and it's otherwise too close to tell if one is within that margin. Signs are counted likewise. A percentage is null where the mean size is within the margin. Agreement between methods doesn't show that they're right.", "quantities": [{"quantity": "the formation energy of charge −1, in eV, with atoms exchanged with their elements and the Fermi level at the valence edge of amorphous InGa₃Zn₂O₈", "methods_and_checks": ["Plane-wave PAW DFT, with waves that fade out about a cutoff of 510 eV and end at 561, the one k-point (¼, ¼, ¼) and 0.01 eV of Gaussian smearing. The meta-GGA r²SCAN and the screened hybrid HSE06 each relaxed all the atoms, at a fixed lattice. Each cell is a periodic stack of 200 to 350 atoms or so, and a charge's images are corrected for in a model of layered dielectrics. Each charge has the lowest form that a search found near that site with the charge kept at the defect. Where a level lies outside the stack's gap, one of its charges is only metastable, and may lie several eV over a form that gives its carrier to the bands. A layer's band edges are calculated apart, in the same functional on a k-mesh, and lined up by the potential at its inner atoms. They are the bulk material's, and lack a thin layer's confinement, though a monolayer's are those of the lone sheet. A crystal's have r²SCAN's shift from spin–orbit coupling, which nothing else has, and a glass's lie in the tails of its bands. Against 10 measured levels of dangling bonds at Si and SiC under SiO₂, HSE06 was 0.58 eV off on average (28% of the gap). That failed our check, as it did no better between like cases than predicting no change. On Si its +1/0 levels were on average 0.31 eV too low (28%), and its 0/−1 levels 0.13 eV too high (12%). On SiC those of a C adatom over a second-layer C, which may not be the measured centre, were 2.01 eV too high (62%). Against 46 measured levels of main-group defects in bulk crystals, placed in the middle of such stacks' channels, HSE06 gave a value for 43, and was 0.13 eV off on average (7% of the gap). That missed our marks, but beat predicting no change between like cases. Against 24 measured levels of transition metals placed likewise, HSE06 was 0.18 eV off on average (13% of the gap). That passed our check. Against 9 measured levels in insulators, which are less surely assigned, HSE06 gave a value for 7, and was 0.54 eV off on average (8% of the insulator's calculated gap), mostly too low. That missed our marks, but beat predicting no change between like cases. Against 36 measured valence offsets at insulators, HSE06 was 0.73 eV off on average (36% of their size), mostly too low. That missed our marks, but beat predicting no change between like cases. HSE06's isotropic hyperfine couplings were a median of 22% from 9 measured ones. That missed our marks, but beat predicting no change between like cases."], "members": [{"member": "6.1 Å into the amorphous HfO₂ from interface 1, amorphous InGa₃Zn₂O₈ under amorphous HfO₂ (started beside O194)", "note": "In charge +2 the atoms ended in different forms in HSE06 and r²SCAN, so part of their difference is one of structure. In HSE06's charge +1 the stack has rebonded well beyond the defect, and an atom over 5 Å away has moved by over 1 Å. Its energy and levels include that rearrangement. In HSE06's charge +2 two separate pairs of anions have bonded to each other (O106–O256 and O200–O261). A neutral interstitial makes one such peroxide, and the second takes the two holes. A level that makes it may be the stack's own, and the search reaches it beside only some defects. In HSE06's charge −1 and −2 the added atom has displaced one of the stack's own, which leaves O199 as the interstitial. A cell of twice the area moves HSE06's energy of charge +2 by -0.16 eV, so the values aren't converged to better than that. In a cell of twice the area, charge +1 relaxed to other bonds, which is part of its change there.", "HSE06": 2.81, "HISS": 3.21, "r²SCAN": 1.52}, {"member": "2.4 Å into the amorphous HfO₂ from interface 2, amorphous InGa₃Zn₂O₈ over amorphous HfO₂ (started beside O111)", "note": "In charge −1 the atoms ended in different forms in HSE06 and r²SCAN, so part of their difference is one of structure. A cell of twice the area moves HSE06's energy of charge −2 by -0.27 eV, so the values aren't converged to better than that.", "HSE06": 3.43, "HISS": 3.98, "r²SCAN": 2.09}, {"member": "0.9 Å into the amorphous HfO₂ from interface 2, amorphous InGa₃Zn₂O₈ over amorphous HfO₂ (started beside O102)", "note": "In HSE06's charge 0, −1 and −2 the added atom has displaced one of the stack's own, which leaves O181 or O133 as the interstitial. In HSE06's charge +1 the added atom has pushed one of the stack's own over 2 Å away. The place given is the added atom's, and the trap may lie several Å from it."}, {"member": "0.4 Å into the amorphous HfO₂ from interface 2, amorphous InGa₃Zn₂O₈ over amorphous HfO₂ (started beside O125)", "note": "In HSE06's charge −2 the atoms that have moved or rebonded reach nearly or right across the cell, so that form may need its own periodic images. ", "HSE06": 2.89, "HISS": 3.41, "r²SCAN": 1.54}, {"member": "0.1 Å into the amorphous InGa₃Zn₂O₈ from interface 2, amorphous InGa₃Zn₂O₈ over amorphous HfO₂ (started beside O204)", "note": "In HSE06's charge −1 and −2 the stack has rebonded well beyond the defect, and an atom over 5 Å away has moved by over 1 Å. Its energy and levels include that rearrangement. In HSE06's charge 0, −1 and −2 the added atom has pushed one of the stack's own over 2 Å away. The place given is the added atom's, and the trap may lie several Å from it. In HSE06's charge −1 and −2 the atoms that have moved or rebonded reach nearly or right across the cell, so that form may need its own periodic images. ", "HSE06": 2.64, "HISS": 3.03, "r²SCAN": 1.38}, {"member": "0.4 Å into the amorphous InGa₃Zn₂O₈ from interface 2, amorphous InGa₃Zn₂O₈ over amorphous HfO₂ (started beside O238)", "note": "In charge −1 the atoms ended in different forms in HSE06 and r²SCAN, so part of their difference is one of structure.", "HSE06": 2.89, "HISS": 3.41, "r²SCAN": 1.56}, {"member": "0.7 Å into the amorphous InGa₃Zn₂O₈ from interface 2, amorphous InGa₃Zn₂O₈ over amorphous HfO₂ (started beside O133)", "note": "In charge −1 the atoms ended in different forms in HSE06 and r²SCAN, so part of their difference is one of structure. In HSE06's charge −1 and −2 the added atom has pushed one of the stack's own over 2 Å away. The place given is the added atom's, and the trap may lie several Å from it. A cell of twice the area moves HSE06's energy of charge −2 by -0.25 eV, so the values aren't converged to better than that. In a cell of twice the area, charge +2 relaxed to other bonds, which is part of its change there.", "HSE06": 3.39, "HISS": 3.87, "r²SCAN": 2.06}, {"member": "3.5 Å into the amorphous InGa₃Zn₂O₈ from interface 2, amorphous InGa₃Zn₂O₈ over amorphous HfO₂ (started beside O122)", "note": "In charge −1 the atoms ended in different forms in HSE06 and r²SCAN, so part of their difference is one of structure. In HSE06's charge −2 the stack has rebonded well beyond the defect, and an atom over 5 Å away has moved by over 1 Å. Its energy and levels include that rearrangement. In HSE06's charge −1 the added atom has displaced one of the stack's own, which leaves O77 as the interstitial. A cell of twice the area moves HSE06's energy of charge −2 by +0.31 eV, so the values aren't converged to better than that. In a cell of twice the area, charge −2 relaxed to other bonds, which is part of its change there.", "HSE06": 3.63, "HISS": 4.19, "r²SCAN": 2.28}]}, {"quantity": "the level −1/−2, in eV over the valence edge of amorphous InGa₃Zn₂O₈", "methods_and_checks": ["Plane-wave PAW DFT, with waves that fade out about a cutoff of 510 eV and end at 561, the one k-point (¼, ¼, ¼) and 0.01 eV of Gaussian smearing. The meta-GGA r²SCAN and the screened hybrid HSE06 each relaxed all the atoms, at a fixed lattice. Each cell is a periodic stack of 200 to 350 atoms or so, and a charge's images are corrected for in a model of layered dielectrics. Each charge has the lowest form that a search found near that site with the charge kept at the defect. Where a level lies outside the stack's gap, one of its charges is only metastable, and may lie several eV over a form that gives its carrier to the bands. A layer's band edges are calculated apart, in the same functional on a k-mesh, and lined up by the potential at its inner atoms. They are the bulk material's, and lack a thin layer's confinement, though a monolayer's are those of the lone sheet. A crystal's have r²SCAN's shift from spin–orbit coupling, which nothing else has, and a glass's lie in the tails of its bands. Against 10 measured levels of dangling bonds at Si and SiC under SiO₂, HSE06 was 0.58 eV off on average (28% of the gap). That failed our check, as it did no better between like cases than predicting no change. On Si its +1/0 levels were on average 0.31 eV too low (28%), and its 0/−1 levels 0.13 eV too high (12%). On SiC those of a C adatom over a second-layer C, which may not be the measured centre, were 2.01 eV too high (62%). Against 46 measured levels of main-group defects in bulk crystals, placed in the middle of such stacks' channels, HSE06 gave a value for 43, and was 0.13 eV off on average (7% of the gap). That missed our marks, but beat predicting no change between like cases. Against 24 measured levels of transition metals placed likewise, HSE06 was 0.18 eV off on average (13% of the gap). That passed our check. Against 9 measured levels in insulators, which are less surely assigned, HSE06 gave a value for 7, and was 0.54 eV off on average (8% of the insulator's calculated gap), mostly too low. That missed our marks, but beat predicting no change between like cases. Against 36 measured valence offsets at insulators, HSE06 was 0.73 eV off on average (36% of their size), mostly too low. That missed our marks, but beat predicting no change between like cases. HSE06's isotropic hyperfine couplings were a median of 22% from 9 measured ones. That missed our marks, but beat predicting no change between like cases."], "members": [{"member": "in charge −1, 6.1 Å into the amorphous HfO₂ from interface 1, amorphous InGa₃Zn₂O₈ under amorphous HfO₂; in charge −2, 6.1 Å into the amorphous HfO₂ from interface 1, amorphous InGa₃Zn₂O₈ under amorphous HfO₂ (started beside O194)", "note": "In HSE06 these two charges are never the lowest together. In charge +2 the atoms ended in different forms in HSE06 and r²SCAN, so part of their difference is one of structure. In HSE06's charge +1 the stack has rebonded well beyond the defect, and an atom over 5 Å away has moved by over 1 Å. Its energy and levels include that rearrangement. In HSE06's charge +2 two separate pairs of anions have bonded to each other (O106–O256 and O200–O261). A neutral interstitial makes one such peroxide, and the second takes the two holes. A level that makes it may be the stack's own, and the search reaches it beside only some defects. In HSE06's charge −1 and −2 the added atom has displaced one of the stack's own, which leaves O199 as the interstitial. A cell of twice the area moves HSE06's energy of charge +2 by -0.16 eV, so the values aren't converged to better than that. In a cell of twice the area, charge +1 relaxed to other bonds, which is part of its change there.", "HSE06": 1.24, "HISS": 1.75, "TASK": 0.27, "r²SCAN": 0.42}, {"member": "in charge −1, 2.4 Å into the amorphous HfO₂ from interface 2, amorphous InGa₃Zn₂O₈ over amorphous HfO₂; in charge −2, 2.1 Å into the amorphous HfO₂ from interface 2, amorphous InGa₃Zn₂O₈ over amorphous HfO₂ (started beside O111)", "note": "In HSE06 these two charges are never the lowest together. In charge −1 the atoms ended in different forms in HSE06 and r²SCAN, so part of their difference is one of structure. A cell of twice the area moves HSE06's energy of charge −2 by -0.27 eV, so the values aren't converged to better than that.", "HISS": 1.99, "TASK": 0.23, "r²SCAN": 0.61}, {"member": "in charge −1, 0.9 Å into the amorphous HfO₂ from interface 2, amorphous InGa₃Zn₂O₈ over amorphous HfO₂; in charge −2, 0.8 Å into the amorphous HfO₂ from interface 2, amorphous InGa₃Zn₂O₈ over amorphous HfO₂ (started beside O102)", "note": "In HSE06 these two charges are never the lowest together. In HSE06's charge 0, −1 and −2 the added atom has displaced one of the stack's own, which leaves O181 or O133 as the interstitial. In HSE06's charge +1 the added atom has pushed one of the stack's own over 2 Å away. The place given is the added atom's, and the trap may lie several Å from it.", "HSE06": 1.59, "HISS": 2.01, "r²SCAN": 0.85}, {"member": "in charge −1, 0.4 Å into the amorphous HfO₂ from interface 2, amorphous InGa₃Zn₂O₈ over amorphous HfO₂; in charge −2, 0.5 Å into the amorphous HfO₂ from interface 2, amorphous InGa₃Zn₂O₈ over amorphous HfO₂ (started beside O125)", "note": "In HSE06 these two charges are never the lowest together. In HSE06's charge −2 the atoms that have moved or rebonded reach nearly or right across the cell, so that form may need its own periodic images. ", "HSE06": 1.45, "HISS": 1.9, "TASK": 0.63, "r²SCAN": 0.74}, {"member": "in charge −1, 0.1 Å into the amorphous InGa₃Zn₂O₈ from interface 2, amorphous InGa₃Zn₂O₈ over amorphous HfO₂; in charge −2, 0.1 Å into the amorphous HfO₂ from interface 2, amorphous InGa₃Zn₂O₈ over amorphous HfO₂ (started beside O204)", "note": "In HSE06 these two charges are never the lowest together. In HSE06's charge −1 and −2 the stack has rebonded well beyond the defect, and an atom over 5 Å away has moved by over 1 Å. Its energy and levels include that rearrangement. In HSE06's charge 0, −1 and −2 the added atom has pushed one of the stack's own over 2 Å away. The place given is the added atom's, and the trap may lie several Å from it. In HSE06's charge −1 and −2 the atoms that have moved or rebonded reach nearly or right across the cell, so that form may need its own periodic images. ", "HSE06": 1.52, "HISS": 2.07, "TASK": 0.21, "r²SCAN": 0.64}, {"member": "in charge −1, 0.4 Å into the amorphous InGa₃Zn₂O₈ from interface 2, amorphous InGa₃Zn₂O₈ over amorphous HfO₂; in charge −2, 0.2 Å into the amorphous InGa₃Zn₂O₈ from interface 2, amorphous InGa₃Zn₂O₈ over amorphous HfO₂ (started beside O238)", "note": "In HSE06 these two charges are never the lowest together. In charge −1 the atoms ended in different forms in HSE06 and r²SCAN, so part of their difference is one of structure.", "HSE06": 1.59, "TASK": 0.64, "r²SCAN": 0.76}, {"member": "in charge −1, 0.7 Å into the amorphous InGa₃Zn₂O₈ from interface 2, amorphous InGa₃Zn₂O₈ over amorphous HfO₂; in charge −2, 0.7 Å into the amorphous InGa₃Zn₂O₈ from interface 2, amorphous InGa₃Zn₂O₈ over amorphous HfO₂ (started beside O133)", "note": "In HSE06 these two charges are never the lowest together. In charge −1 the atoms ended in different forms in HSE06 and r²SCAN, so part of their difference is one of structure. In HSE06's charge −1 and −2 the added atom has pushed one of the stack's own over 2 Å away. The place given is the added atom's, and the trap may lie several Å from it. A cell of twice the area moves HSE06's energy of charge −2 by -0.25 eV, so the values aren't converged to better than that. In a cell of twice the area, charge +2 relaxed to other bonds, which is part of its change there.", "HSE06": 1.48, "HISS": 1.95, "TASK": 0.62, "r²SCAN": 0.74}, {"member": "in charge −1, 3.5 Å into the amorphous InGa₃Zn₂O₈ from interface 2, amorphous InGa₃Zn₂O₈ over amorphous HfO₂; in charge −2, 6.6 Å into the amorphous InGa₃Zn₂O₈ from interface 2, amorphous InGa₃Zn₂O₈ over amorphous HfO₂ (started beside O122)", "note": "In HSE06 these two charges are never the lowest together. In charge −1 the atoms ended in different forms in HSE06 and r²SCAN, so part of their difference is one of structure. In HSE06's charge −2 the stack has rebonded well beyond the defect, and an atom over 5 Å away has moved by over 1 Å. Its energy and levels include that rearrangement. In HSE06's charge −1 the added atom has displaced one of the stack's own, which leaves O77 as the interstitial. A cell of twice the area moves HSE06's energy of charge −2 by +0.31 eV, so the values aren't converged to better than that. In a cell of twice the area, charge −2 relaxed to other bonds, which is part of its change there.", "HSE06": 1.26, "HISS": 1.6, "r²SCAN": 0.54}]}, {"quantity": "the formation energy of charge −2, in eV, with atoms exchanged with their elements and the Fermi level at the valence edge of amorphous InGa₃Zn₂O₈", "methods_and_checks": ["Plane-wave PAW DFT, with waves that fade out about a cutoff of 510 eV and end at 561, the one k-point (¼, ¼, ¼) and 0.01 eV of Gaussian smearing. The meta-GGA r²SCAN and the screened hybrid HSE06 each relaxed all the atoms, at a fixed lattice. Each cell is a periodic stack of 200 to 350 atoms or so, and a charge's images are corrected for in a model of layered dielectrics. Each charge has the lowest form that a search found near that site with the charge kept at the defect. Where a level lies outside the stack's gap, one of its charges is only metastable, and may lie several eV over a form that gives its carrier to the bands. A layer's band edges are calculated apart, in the same functional on a k-mesh, and lined up by the potential at its inner atoms. They are the bulk material's, and lack a thin layer's confinement, though a monolayer's are those of the lone sheet. A crystal's have r²SCAN's shift from spin–orbit coupling, which nothing else has, and a glass's lie in the tails of its bands. Against 10 measured levels of dangling bonds at Si and SiC under SiO₂, HSE06 was 0.58 eV off on average (28% of the gap). That failed our check, as it did no better between like cases than predicting no change. On Si its +1/0 levels were on average 0.31 eV too low (28%), and its 0/−1 levels 0.13 eV too high (12%). On SiC those of a C adatom over a second-layer C, which may not be the measured centre, were 2.01 eV too high (62%). Against 46 measured levels of main-group defects in bulk crystals, placed in the middle of such stacks' channels, HSE06 gave a value for 43, and was 0.13 eV off on average (7% of the gap). That missed our marks, but beat predicting no change between like cases. Against 24 measured levels of transition metals placed likewise, HSE06 was 0.18 eV off on average (13% of the gap). That passed our check. Against 9 measured levels in insulators, which are less surely assigned, HSE06 gave a value for 7, and was 0.54 eV off on average (8% of the insulator's calculated gap), mostly too low. That missed our marks, but beat predicting no change between like cases. Against 36 measured valence offsets at insulators, HSE06 was 0.73 eV off on average (36% of their size), mostly too low. That missed our marks, but beat predicting no change between like cases. HSE06's isotropic hyperfine couplings were a median of 22% from 9 measured ones. That missed our marks, but beat predicting no change between like cases."], "members": [{"member": "6.1 Å into the amorphous HfO₂ from interface 1, amorphous InGa₃Zn₂O₈ under amorphous HfO₂ (started beside O194)", "note": "In charge +2 the atoms ended in different forms in HSE06 and r²SCAN, so part of their difference is one of structure. In HSE06's charge +1 the stack has rebonded well beyond the defect, and an atom over 5 Å away has moved by over 1 Å. Its energy and levels include that rearrangement. In HSE06's charge +2 two separate pairs of anions have bonded to each other (O106–O256 and O200–O261). A neutral interstitial makes one such peroxide, and the second takes the two holes. A level that makes it may be the stack's own, and the search reaches it beside only some defects. In HSE06's charge −1 and −2 the added atom has displaced one of the stack's own, which leaves O199 as the interstitial. A cell of twice the area moves HSE06's energy of charge +2 by -0.16 eV, so the values aren't converged to better than that. In a cell of twice the area, charge +1 relaxed to other bonds, which is part of its change there.", "HISS": 4.96, "r²SCAN": 1.94}, {"member": "2.1 Å into the amorphous HfO₂ from interface 2, amorphous InGa₃Zn₂O₈ over amorphous HfO₂ (started beside O111)", "note": "In charge −1 the atoms ended in different forms in HSE06 and r²SCAN, so part of their difference is one of structure. A cell of twice the area moves HSE06's energy of charge −2 by -0.27 eV, so the values aren't converged to better than that.", "HSE06": 4.86, "HISS": 5.97, "r²SCAN": 2.7}, {"member": "0.8 Å into the amorphous HfO₂ from interface 2, amorphous InGa₃Zn₂O₈ over amorphous HfO₂ (started beside O102)", "note": "In HSE06's charge 0, −1 and −2 the added atom has displaced one of the stack's own, which leaves O181 or O133 as the interstitial. In HSE06's charge +1 the added atom has pushed one of the stack's own over 2 Å away. The place given is the added atom's, and the trap may lie several Å from it."}, {"member": "0.5 Å into the amorphous HfO₂ from interface 2, amorphous InGa₃Zn₂O₈ over amorphous HfO₂ (started beside O125)", "note": "In HSE06's charge −2 the atoms that have moved or rebonded reach nearly or right across the cell, so that form may need its own periodic images. ", "HSE06": 4.34, "HISS": 5.31, "r²SCAN": 2.27}, {"member": "0.1 Å into the amorphous HfO₂ from interface 2, amorphous InGa₃Zn₂O₈ over amorphous HfO₂ (started beside O204)", "note": "In HSE06's charge −1 and −2 the stack has rebonded well beyond the defect, and an atom over 5 Å away has moved by over 1 Å. Its energy and levels include that rearrangement. In HSE06's charge 0, −1 and −2 the added atom has pushed one of the stack's own over 2 Å away. The place given is the added atom's, and the trap may lie several Å from it. In HSE06's charge −1 and −2 the atoms that have moved or rebonded reach nearly or right across the cell, so that form may need its own periodic images. ", "HSE06": 4.16, "r²SCAN": 2.03}, {"member": "0.2 Å into the amorphous InGa₃Zn₂O₈ from interface 2, amorphous InGa₃Zn₂O₈ over amorphous HfO₂ (started beside O238)", "note": "In charge −1 the atoms ended in different forms in HSE06 and r²SCAN, so part of their difference is one of structure.", "HSE06": 4.49, "HISS": 5.51, "r²SCAN": 2.32}, {"member": "0.7 Å into the amorphous InGa₃Zn₂O₈ from interface 2, amorphous InGa₃Zn₂O₈ over amorphous HfO₂ (started beside O133)", "note": "In charge −1 the atoms ended in different forms in HSE06 and r²SCAN, so part of their difference is one of structure. In HSE06's charge −1 and −2 the added atom has pushed one of the stack's own over 2 Å away. The place given is the added atom's, and the trap may lie several Å from it. A cell of twice the area moves HSE06's energy of charge −2 by -0.25 eV, so the values aren't converged to better than that. In a cell of twice the area, charge +2 relaxed to other bonds, which is part of its change there.", "HSE06": 4.88, "HISS": 5.82, "r²SCAN": 2.81}, {"member": "6.6 Å into the amorphous InGa₃Zn₂O₈ from interface 2, amorphous InGa₃Zn₂O₈ over amorphous HfO₂ (started beside O122)", "note": "In charge −1 the atoms ended in different forms in HSE06 and r²SCAN, so part of their difference is one of structure. In HSE06's charge −2 the stack has rebonded well beyond the defect, and an atom over 5 Å away has moved by over 1 Å. Its energy and levels include that rearrangement. In HSE06's charge −1 the added atom has displaced one of the stack's own, which leaves O77 as the interstitial. A cell of twice the area moves HSE06's energy of charge −2 by +0.31 eV, so the values aren't converged to better than that. In a cell of twice the area, charge −2 relaxed to other bonds, which is part of its change there.", "HSE06": 4.89, "HISS": 5.79}]}, {"quantity": "the level 0/−1, in eV over the valence edge of amorphous InGa₃Zn₂O₈", "methods_and_checks": ["Plane-wave PAW DFT, with waves that fade out about a cutoff of 510 eV and end at 561, the one k-point (¼, ¼, ¼) and 0.01 eV of Gaussian smearing. The meta-GGA r²SCAN and the screened hybrid HSE06 each relaxed all the atoms, at a fixed lattice. Each cell is a periodic stack of 200 to 350 atoms or so, and a charge's images are corrected for in a model of layered dielectrics. Each charge has the lowest form that a search found near that site with the charge kept at the defect. Where a level lies outside the stack's gap, one of its charges is only metastable, and may lie several eV over a form that gives its carrier to the bands. A layer's band edges are calculated apart, in the same functional on a k-mesh, and lined up by the potential at its inner atoms. They are the bulk material's, and lack a thin layer's confinement, though a monolayer's are those of the lone sheet. A crystal's have r²SCAN's shift from spin–orbit coupling, which nothing else has, and a glass's lie in the tails of its bands. Against 10 measured levels of dangling bonds at Si and SiC under SiO₂, HSE06 was 0.58 eV off on average (28% of the gap). That failed our check, as it did no better between like cases than predicting no change. On Si its +1/0 levels were on average 0.31 eV too low (28%), and its 0/−1 levels 0.13 eV too high (12%). On SiC those of a C adatom over a second-layer C, which may not be the measured centre, were 2.01 eV too high (62%). Against 46 measured levels of main-group defects in bulk crystals, placed in the middle of such stacks' channels, HSE06 gave a value for 43, and was 0.13 eV off on average (7% of the gap). That missed our marks, but beat predicting no change between like cases. Against 24 measured levels of transition metals placed likewise, HSE06 was 0.18 eV off on average (13% of the gap). That passed our check. Against 9 measured levels in insulators, which are less surely assigned, HSE06 gave a value for 7, and was 0.54 eV off on average (8% of the insulator's calculated gap), mostly too low. That missed our marks, but beat predicting no change between like cases. Against 36 measured valence offsets at insulators, HSE06 was 0.73 eV off on average (36% of their size), mostly too low. That missed our marks, but beat predicting no change between like cases. HSE06's isotropic hyperfine couplings were a median of 22% from 9 measured ones. That missed our marks, but beat predicting no change between like cases."], "members": [{"member": "in charge 0, 3.4 Å into the amorphous HfO₂ from interface 2, amorphous InGa₃Zn₂O₈ over amorphous HfO₂; in charge −1, 6.1 Å into the amorphous HfO₂ from interface 1, amorphous InGa₃Zn₂O₈ under amorphous HfO₂ (started beside O194)", "note": "In HSE06 these two charges are never the lowest together. In charge +2 the atoms ended in different forms in HSE06 and r²SCAN, so part of their difference is one of structure. In HSE06's charge +1 the stack has rebonded well beyond the defect, and an atom over 5 Å away has moved by over 1 Å. Its energy and levels include that rearrangement. In HSE06's charge +2 two separate pairs of anions have bonded to each other (O106–O256 and O200–O261). A neutral interstitial makes one such peroxide, and the second takes the two holes. A level that makes it may be the stack's own, and the search reaches it beside only some defects. In HSE06's charge −1 and −2 the added atom has displaced one of the stack's own, which leaves O199 as the interstitial. A cell of twice the area moves HSE06's energy of charge +2 by -0.16 eV, so the values aren't converged to better than that. In a cell of twice the area, charge +1 relaxed to other bonds, which is part of its change there.", "HSE06": 1.75, "HISS": 2.23, "TASK": 0.68, "r²SCAN": 0.65}, {"member": "in charge 0, 4.1 Å into the amorphous HfO₂ from interface 2, amorphous InGa₃Zn₂O₈ over amorphous HfO₂; in charge −1, 2.4 Å into the amorphous HfO₂ from interface 2, amorphous InGa₃Zn₂O₈ over amorphous HfO₂ (started beside O111)", "note": "In HSE06 these two charges are never the lowest together. In charge −1 the atoms ended in different forms in HSE06 and r²SCAN, so part of their difference is one of structure. A cell of twice the area moves HSE06's energy of charge −2 by -0.27 eV, so the values aren't converged to better than that.", "HSE06": 2.12, "HISS": 2.69, "TASK": 1.18, "r²SCAN": 0.95}, {"member": "in charge 0, 0.1 Å into the amorphous HfO₂ from interface 2, amorphous InGa₃Zn₂O₈ over amorphous HfO₂; in charge −1, 0.9 Å into the amorphous HfO₂ from interface 2, amorphous InGa₃Zn₂O₈ over amorphous HfO₂ (started beside O102)", "note": "In HSE06 these two charges are never the lowest together. In HSE06's charge 0, −1 and −2 the added atom has displaced one of the stack's own, which leaves O181 or O133 as the interstitial. In HSE06's charge +1 the added atom has pushed one of the stack's own over 2 Å away. The place given is the added atom's, and the trap may lie several Å from it."}, {"member": "in charge 0, 0.1 Å into the amorphous HfO₂ from interface 2, amorphous InGa₃Zn₂O₈ over amorphous HfO₂; in charge −1, 0.4 Å into the amorphous HfO₂ from interface 2, amorphous InGa₃Zn₂O₈ over amorphous HfO₂ (started beside O125)", "note": "In HSE06 these two charges are never the lowest together. In HSE06's charge −2 the atoms that have moved or rebonded reach nearly or right across the cell, so that form may need its own periodic images. ", "HSE06": 2.27, "HISS": 2.91, "TASK": 1.1, "r²SCAN": 1.1}, {"member": "in charge 0, 0.0 Å into the amorphous HfO₂ from interface 2, amorphous InGa₃Zn₂O₈ over amorphous HfO₂; in charge −1, 0.1 Å into the amorphous InGa₃Zn₂O₈ from interface 2, amorphous InGa₃Zn₂O₈ over amorphous HfO₂ (started beside O204)", "note": "In HSE06 these two charges are never the lowest together. In HSE06's charge −1 and −2 the stack has rebonded well beyond the defect, and an atom over 5 Å away has moved by over 1 Å. Its energy and levels include that rearrangement. In HSE06's charge 0, −1 and −2 the added atom has pushed one of the stack's own over 2 Å away. The place given is the added atom's, and the trap may lie several Å from it. In HSE06's charge −1 and −2 the atoms that have moved or rebonded reach nearly or right across the cell, so that form may need its own periodic images. ", "HISS": 2.53, "TASK": 1.11, "r²SCAN": 0.94}, {"member": "in charge 0, 0.4 Å into the amorphous InGa₃Zn₂O₈ from interface 2, amorphous InGa₃Zn₂O₈ over amorphous HfO₂; in charge −1, 0.4 Å into the amorphous InGa₃Zn₂O₈ from interface 2, amorphous InGa₃Zn₂O₈ over amorphous HfO₂ (started beside O238)", "note": "In HSE06 these two charges are never the lowest together. In charge −1 the atoms ended in different forms in HSE06 and r²SCAN, so part of their difference is one of structure.", "HSE06": 2.27, "HISS": 2.91, "TASK": 1.1, "r²SCAN": 1.12}, {"member": "in charge 0, 1.0 Å into the amorphous InGa₃Zn₂O₈ from interface 2, amorphous InGa₃Zn₂O₈ over amorphous HfO₂; in charge −1, 0.7 Å into the amorphous InGa₃Zn₂O₈ from interface 2, amorphous InGa₃Zn₂O₈ over amorphous HfO₂ (started beside O133)", "note": "In HSE06 these two charges are never the lowest together. In charge −1 the atoms ended in different forms in HSE06 and r²SCAN, so part of their difference is one of structure. In HSE06's charge −1 and −2 the added atom has pushed one of the stack's own over 2 Å away. The place given is the added atom's, and the trap may lie several Å from it. A cell of twice the area moves HSE06's energy of charge −2 by -0.25 eV, so the values aren't converged to better than that. In a cell of twice the area, charge +2 relaxed to other bonds, which is part of its change there.", "HSE06": 2.85, "HISS": 3.46, "TASK": 2.01, "r²SCAN": 1.66}, {"member": "in charge 0, 5.9 Å into the amorphous InGa₃Zn₂O₈ from interface 1, amorphous InGa₃Zn₂O₈ under amorphous HfO₂; in charge −1, 3.5 Å into the amorphous InGa₃Zn₂O₈ from interface 2, amorphous InGa₃Zn₂O₈ over amorphous HfO₂ (started beside O122)", "note": "In HSE06 these two charges are never the lowest together. In charge −1 the atoms ended in different forms in HSE06 and r²SCAN, so part of their difference is one of structure. In HSE06's charge −2 the stack has rebonded well beyond the defect, and an atom over 5 Å away has moved by over 1 Å. Its energy and levels include that rearrangement. In HSE06's charge −1 the added atom has displaced one of the stack's own, which leaves O77 as the interstitial. A cell of twice the area moves HSE06's energy of charge −2 by +0.31 eV, so the values aren't converged to better than that. In a cell of twice the area, charge −2 relaxed to other bonds, which is part of its change there.", "HSE06": 2.34, "HISS": 3.01, "TASK": 1.07, "r²SCAN": 1.14}]}, {"quantity": "the level 0/−2, in eV over the valence edge of amorphous InGa₃Zn₂O₈", "methods_and_checks": ["Plane-wave PAW DFT, with waves that fade out about a cutoff of 510 eV and end at 561, the one k-point (¼, ¼, ¼) and 0.01 eV of Gaussian smearing. The meta-GGA r²SCAN and the screened hybrid HSE06 each relaxed all the atoms, at a fixed lattice. Each cell is a periodic stack of 200 to 350 atoms or so, and a charge's images are corrected for in a model of layered dielectrics. Each charge has the lowest form that a search found near that site with the charge kept at the defect. Where a level lies outside the stack's gap, one of its charges is only metastable, and may lie several eV over a form that gives its carrier to the bands. A layer's band edges are calculated apart, in the same functional on a k-mesh, and lined up by the potential at its inner atoms. They are the bulk material's, and lack a thin layer's confinement, though a monolayer's are those of the lone sheet. A crystal's have r²SCAN's shift from spin–orbit coupling, which nothing else has, and a glass's lie in the tails of its bands. Against 10 measured levels of dangling bonds at Si and SiC under SiO₂, HSE06 was 0.58 eV off on average (28% of the gap). That failed our check, as it did no better between like cases than predicting no change. On Si its +1/0 levels were on average 0.31 eV too low (28%), and its 0/−1 levels 0.13 eV too high (12%). On SiC those of a C adatom over a second-layer C, which may not be the measured centre, were 2.01 eV too high (62%). Against 46 measured levels of main-group defects in bulk crystals, placed in the middle of such stacks' channels, HSE06 gave a value for 43, and was 0.13 eV off on average (7% of the gap). That missed our marks, but beat predicting no change between like cases. Against 24 measured levels of transition metals placed likewise, HSE06 was 0.18 eV off on average (13% of the gap). That passed our check. Against 9 measured levels in insulators, which are less surely assigned, HSE06 gave a value for 7, and was 0.54 eV off on average (8% of the insulator's calculated gap), mostly too low. That missed our marks, but beat predicting no change between like cases. Against 36 measured valence offsets at insulators, HSE06 was 0.73 eV off on average (36% of their size), mostly too low. That missed our marks, but beat predicting no change between like cases. HSE06's isotropic hyperfine couplings were a median of 22% from 9 measured ones. That missed our marks, but beat predicting no change between like cases."], "members": [{"member": "in charge 0, 3.4 Å into the amorphous HfO₂ from interface 2, amorphous InGa₃Zn₂O₈ over amorphous HfO₂; in charge −2, 6.1 Å into the amorphous HfO₂ from interface 1, amorphous InGa₃Zn₂O₈ under amorphous HfO₂ (started beside O194)", "note": "In charge +2 the atoms ended in different forms in HSE06 and r²SCAN, so part of their difference is one of structure. In HSE06's charge +1 the stack has rebonded well beyond the defect, and an atom over 5 Å away has moved by over 1 Å. Its energy and levels include that rearrangement. In HSE06's charge +2 two separate pairs of anions have bonded to each other (O106–O256 and O200–O261). A neutral interstitial makes one such peroxide, and the second takes the two holes. A level that makes it may be the stack's own, and the search reaches it beside only some defects. In HSE06's charge −1 and −2 the added atom has displaced one of the stack's own, which leaves O199 as the interstitial. A cell of twice the area moves HSE06's energy of charge +2 by -0.16 eV, so the values aren't converged to better than that. In a cell of twice the area, charge +1 relaxed to other bonds, which is part of its change there.", "HSE06": 1.5, "HISS": 1.99, "TASK": 0.48, "r²SCAN": 0.54}, {"member": "in charge 0, 4.1 Å into the amorphous HfO₂ from interface 2, amorphous InGa₃Zn₂O₈ over amorphous HfO₂; in charge −2, 2.1 Å into the amorphous HfO₂ from interface 2, amorphous InGa₃Zn₂O₈ over amorphous HfO₂ (started beside O111)", "note": "In charge −1 the atoms ended in different forms in HSE06 and r²SCAN, so part of their difference is one of structure. A cell of twice the area moves HSE06's energy of charge −2 by -0.27 eV, so the values aren't converged to better than that.", "HSE06": 1.77, "HISS": 2.34, "TASK": 0.71, "r²SCAN": 0.78}, {"member": "in charge 0, 0.1 Å into the amorphous HfO₂ from interface 2, amorphous InGa₃Zn₂O₈ over amorphous HfO₂; in charge −2, 0.8 Å into the amorphous HfO₂ from interface 2, amorphous InGa₃Zn₂O₈ over amorphous HfO₂ (started beside O102)", "note": "In HSE06's charge 0, −1 and −2 the added atom has displaced one of the stack's own, which leaves O181 or O133 as the interstitial. In HSE06's charge +1 the added atom has pushed one of the stack's own over 2 Å away. The place given is the added atom's, and the trap may lie several Å from it."}, {"member": "in charge 0, 0.1 Å into the amorphous HfO₂ from interface 2, amorphous InGa₃Zn₂O₈ over amorphous HfO₂; in charge −2, 0.5 Å into the amorphous HfO₂ from interface 2, amorphous InGa₃Zn₂O₈ over amorphous HfO₂ (started beside O125)", "note": "In HSE06's charge −2 the atoms that have moved or rebonded reach nearly or right across the cell, so that form may need its own periodic images. ", "HSE06": 1.86, "HISS": 2.41, "TASK": 0.87, "r²SCAN": 0.92}, {"member": "in charge 0, 0.0 Å into the amorphous HfO₂ from interface 2, amorphous InGa₃Zn₂O₈ over amorphous HfO₂; in charge −2, 0.1 Å into the amorphous HfO₂ from interface 2, amorphous InGa₃Zn₂O₈ over amorphous HfO₂ (started beside O204)", "note": "In HSE06's charge −1 and −2 the stack has rebonded well beyond the defect, and an atom over 5 Å away has moved by over 1 Å. Its energy and levels include that rearrangement. In HSE06's charge 0, −1 and −2 the added atom has pushed one of the stack's own over 2 Å away. The place given is the added atom's, and the trap may lie several Å from it. In HSE06's charge −1 and −2 the atoms that have moved or rebonded reach nearly or right across the cell, so that form may need its own periodic images. ", "HSE06": 1.77, "HISS": 2.3, "TASK": 0.66, "r²SCAN": 0.79}, {"member": "in charge 0, 0.4 Å into the amorphous InGa₃Zn₂O₈ from interface 2, amorphous InGa₃Zn₂O₈ over amorphous HfO₂; in charge −2, 0.2 Å into the amorphous InGa₃Zn₂O₈ from interface 2, amorphous InGa₃Zn₂O₈ over amorphous HfO₂ (started beside O238)", "note": "In charge −1 the atoms ended in different forms in HSE06 and r²SCAN, so part of their difference is one of structure.", "HSE06": 1.93, "HISS": 2.5, "TASK": 0.87, "r²SCAN": 0.94}, {"member": "in charge 0, 1.0 Å into the amorphous InGa₃Zn₂O₈ from interface 2, amorphous InGa₃Zn₂O₈ over amorphous HfO₂; in charge −2, 0.7 Å into the amorphous InGa₃Zn₂O₈ from interface 2, amorphous InGa₃Zn₂O₈ over amorphous HfO₂ (started beside O133)", "note": "In charge −1 the atoms ended in different forms in HSE06 and r²SCAN, so part of their difference is one of structure. In HSE06's charge −1 and −2 the added atom has pushed one of the stack's own over 2 Å away. The place given is the added atom's, and the trap may lie several Å from it. A cell of twice the area moves HSE06's energy of charge −2 by -0.25 eV, so the values aren't converged to better than that. In a cell of twice the area, charge +2 relaxed to other bonds, which is part of its change there.", "HSE06": 2.16, "HISS": 2.71, "TASK": 1.31, "r²SCAN": 1.2}, {"member": "in charge 0, 5.9 Å into the amorphous InGa₃Zn₂O₈ from interface 1, amorphous InGa₃Zn₂O₈ under amorphous HfO₂; in charge −2, 6.6 Å into the amorphous InGa₃Zn₂O₈ from interface 2, amorphous InGa₃Zn₂O₈ over amorphous HfO₂ (started beside O122)", "note": "In charge −1 the atoms ended in different forms in HSE06 and r²SCAN, so part of their difference is one of structure. In HSE06's charge −2 the stack has rebonded well beyond the defect, and an atom over 5 Å away has moved by over 1 Å. Its energy and levels include that rearrangement. In HSE06's charge −1 the added atom has displaced one of the stack's own, which leaves O77 as the interstitial. A cell of twice the area moves HSE06's energy of charge −2 by +0.31 eV, so the values aren't converged to better than that. In a cell of twice the area, charge −2 relaxed to other bonds, which is part of its change there.", "HSE06": 1.8, "HISS": 2.31, "r²SCAN": 0.84}]}, {"quantity": "the formation energy of charge 0, in eV, with atoms exchanged with their elements", "methods_and_checks": ["Plane-wave PAW DFT, with waves that fade out about a cutoff of 510 eV and end at 561, the one k-point (¼, ¼, ¼) and 0.01 eV of Gaussian smearing. The meta-GGA r²SCAN and the screened hybrid HSE06 each relaxed all the atoms, at a fixed lattice. Each cell is a periodic stack of 200 to 350 atoms or so, and a charge's images are corrected for in a model of layered dielectrics. Each charge has the lowest form that a search found near that site with the charge kept at the defect. Where a level lies outside the stack's gap, one of its charges is only metastable, and may lie several eV over a form that gives its carrier to the bands. A layer's band edges are calculated apart, in the same functional on a k-mesh, and lined up by the potential at its inner atoms. They are the bulk material's, and lack a thin layer's confinement, though a monolayer's are those of the lone sheet. A crystal's have r²SCAN's shift from spin–orbit coupling, which nothing else has, and a glass's lie in the tails of its bands. Against 10 measured levels of dangling bonds at Si and SiC under SiO₂, HSE06 was 0.58 eV off on average (28% of the gap). That failed our check, as it did no better between like cases than predicting no change. On Si its +1/0 levels were on average 0.31 eV too low (28%), and its 0/−1 levels 0.13 eV too high (12%). On SiC those of a C adatom over a second-layer C, which may not be the measured centre, were 2.01 eV too high (62%). Against 46 measured levels of main-group defects in bulk crystals, placed in the middle of such stacks' channels, HSE06 gave a value for 43, and was 0.13 eV off on average (7% of the gap). That missed our marks, but beat predicting no change between like cases. Against 24 measured levels of transition metals placed likewise, HSE06 was 0.18 eV off on average (13% of the gap). That passed our check. Against 9 measured levels in insulators, which are less surely assigned, HSE06 gave a value for 7, and was 0.54 eV off on average (8% of the insulator's calculated gap), mostly too low. That missed our marks, but beat predicting no change between like cases. Against 36 measured valence offsets at insulators, HSE06 was 0.73 eV off on average (36% of their size), mostly too low. That missed our marks, but beat predicting no change between like cases. HSE06's isotropic hyperfine couplings were a median of 22% from 9 measured ones. That missed our marks, but beat predicting no change between like cases."], "members": [{"member": "4.1 Å into the amorphous HfO₂ from interface 2, amorphous InGa₃Zn₂O₈ over amorphous HfO₂ (started beside O111)", "note": "In charge −1 the atoms ended in different forms in HSE06 and r²SCAN, so part of their difference is one of structure. A cell of twice the area moves HSE06's energy of charge −2 by -0.27 eV, so the values aren't converged to better than that.", "HSE06": 1.32, "HISS": 1.28, "r²SCAN": 1.14}, {"member": "3.4 Å into the amorphous HfO₂ from interface 2, amorphous InGa₃Zn₂O₈ over amorphous HfO₂ (started beside O194)", "note": "In charge +2 the atoms ended in different forms in HSE06 and r²SCAN, so part of their difference is one of structure. In HSE06's charge +1 the stack has rebonded well beyond the defect, and an atom over 5 Å away has moved by over 1 Å. Its energy and levels include that rearrangement. In HSE06's charge +2 two separate pairs of anions have bonded to each other (O106–O256 and O200–O261). A neutral interstitial makes one such peroxide, and the second takes the two holes. A level that makes it may be the stack's own, and the search reaches it beside only some defects. In HSE06's charge −1 and −2 the added atom has displaced one of the stack's own, which leaves O199 as the interstitial. A cell of twice the area moves HSE06's energy of charge +2 by -0.16 eV, so the values aren't converged to better than that. In a cell of twice the area, charge +1 relaxed to other bonds, which is part of its change there.", "HSE06": 1.06, "HISS": 0.98, "r²SCAN": 0.87}, {"member": "0.1 Å into the amorphous HfO₂ from interface 2, amorphous InGa₃Zn₂O₈ over amorphous HfO₂ (started beside O125)", "note": "In HSE06's charge −2 the atoms that have moved or rebonded reach nearly or right across the cell, so that form may need its own periodic images. ", "HSE06": 0.62, "HISS": 0.5, "r²SCAN": 0.44}, {"member": "0.1 Å into the amorphous HfO₂ from interface 2, amorphous InGa₃Zn₂O₈ over amorphous HfO₂ (started beside O102)", "note": "In HSE06's charge 0, −1 and −2 the added atom has displaced one of the stack's own, which leaves O181 or O133 as the interstitial. In HSE06's charge +1 the added atom has pushed one of the stack's own over 2 Å away. The place given is the added atom's, and the trap may lie several Å from it.", "HSE06": 0.62, "HISS": 0.5, "r²SCAN": 0.44}, {"member": "0.0 Å into the amorphous HfO₂ from interface 2, amorphous InGa₃Zn₂O₈ over amorphous HfO₂ (started beside O204)", "note": "In HSE06's charge −1 and −2 the stack has rebonded well beyond the defect, and an atom over 5 Å away has moved by over 1 Å. Its energy and levels include that rearrangement. In HSE06's charge 0, −1 and −2 the added atom has pushed one of the stack's own over 2 Å away. The place given is the added atom's, and the trap may lie several Å from it. In HSE06's charge −1 and −2 the atoms that have moved or rebonded reach nearly or right across the cell, so that form may need its own periodic images. ", "HSE06": 0.62, "HISS": 0.5, "r²SCAN": 0.44}, {"member": "0.4 Å into the amorphous InGa₃Zn₂O₈ from interface 2, amorphous InGa₃Zn₂O₈ over amorphous HfO₂ (started beside O238)", "note": "In charge −1 the atoms ended in different forms in HSE06 and r²SCAN, so part of their difference is one of structure.", "HSE06": 0.62, "HISS": 0.51, "r²SCAN": 0.44}, {"member": "1.0 Å into the amorphous InGa₃Zn₂O₈ from interface 2, amorphous InGa₃Zn₂O₈ over amorphous HfO₂ (started beside O133)", "note": "In charge −1 the atoms ended in different forms in HSE06 and r²SCAN, so part of their difference is one of structure. In HSE06's charge −1 and −2 the added atom has pushed one of the stack's own over 2 Å away. The place given is the added atom's, and the trap may lie several Å from it. A cell of twice the area moves HSE06's energy of charge −2 by -0.25 eV, so the values aren't converged to better than that. In a cell of twice the area, charge +2 relaxed to other bonds, which is part of its change there.", "HISS": 0.41, "r²SCAN": 0.4}, {"member": "5.9 Å into the amorphous InGa₃Zn₂O₈ from interface 1, amorphous InGa₃Zn₂O₈ under amorphous HfO₂ (started beside O122)", "note": "In charge −1 the atoms ended in different forms in HSE06 and r²SCAN, so part of their difference is one of structure. In HSE06's charge −2 the stack has rebonded well beyond the defect, and an atom over 5 Å away has moved by over 1 Å. Its energy and levels include that rearrangement. In HSE06's charge −1 the added atom has displaced one of the stack's own, which leaves O77 as the interstitial. A cell of twice the area moves HSE06's energy of charge −2 by +0.31 eV, so the values aren't converged to better than that. In a cell of twice the area, charge −2 relaxed to other bonds, which is part of its change there.", "HSE06": 1.29, "HISS": 1.17, "r²SCAN": 1.14}]}, {"quantity": "the formation energy of charge +2, in eV, with atoms exchanged with their elements and the Fermi level at the valence edge of amorphous InGa₃Zn₂O₈", "methods_and_checks": ["Plane-wave PAW DFT, with waves that fade out about a cutoff of 510 eV and end at 561, the one k-point (¼, ¼, ¼) and 0.01 eV of Gaussian smearing. The meta-GGA r²SCAN and the screened hybrid HSE06 each relaxed all the atoms, at a fixed lattice. Each cell is a periodic stack of 200 to 350 atoms or so, and a charge's images are corrected for in a model of layered dielectrics. Each charge has the lowest form that a search found near that site with the charge kept at the defect. Where a level lies outside the stack's gap, one of its charges is only metastable, and may lie several eV over a form that gives its carrier to the bands. A layer's band edges are calculated apart, in the same functional on a k-mesh, and lined up by the potential at its inner atoms. They are the bulk material's, and lack a thin layer's confinement, though a monolayer's are those of the lone sheet. A crystal's have r²SCAN's shift from spin–orbit coupling, which nothing else has, and a glass's lie in the tails of its bands. Against 10 measured levels of dangling bonds at Si and SiC under SiO₂, HSE06 was 0.58 eV off on average (28% of the gap). That failed our check, as it did no better between like cases than predicting no change. On Si its +1/0 levels were on average 0.31 eV too low (28%), and its 0/−1 levels 0.13 eV too high (12%). On SiC those of a C adatom over a second-layer C, which may not be the measured centre, were 2.01 eV too high (62%). Against 46 measured levels of main-group defects in bulk crystals, placed in the middle of such stacks' channels, HSE06 gave a value for 43, and was 0.13 eV off on average (7% of the gap). That missed our marks, but beat predicting no change between like cases. Against 24 measured levels of transition metals placed likewise, HSE06 was 0.18 eV off on average (13% of the gap). That passed our check. Against 9 measured levels in insulators, which are less surely assigned, HSE06 gave a value for 7, and was 0.54 eV off on average (8% of the insulator's calculated gap), mostly too low. That missed our marks, but beat predicting no change between like cases. Against 36 measured valence offsets at insulators, HSE06 was 0.73 eV off on average (36% of their size), mostly too low. That missed our marks, but beat predicting no change between like cases. HSE06's isotropic hyperfine couplings were a median of 22% from 9 measured ones. That missed our marks, but beat predicting no change between like cases."], "members": [{"member": "3.7 Å into the amorphous HfO₂ from interface 2, amorphous InGa₃Zn₂O₈ over amorphous HfO₂ (started beside O194)", "note": "In charge +2 the atoms ended in different forms in HSE06 and r²SCAN, so part of their difference is one of structure. In HSE06's charge +1 the stack has rebonded well beyond the defect, and an atom over 5 Å away has moved by over 1 Å. Its energy and levels include that rearrangement. In HSE06's charge +2 two separate pairs of anions have bonded to each other (O106–O256 and O200–O261). A neutral interstitial makes one such peroxide, and the second takes the two holes. A level that makes it may be the stack's own, and the search reaches it beside only some defects. In HSE06's charge −1 and −2 the added atom has displaced one of the stack's own, which leaves O199 as the interstitial. A cell of twice the area moves HSE06's energy of charge +2 by -0.16 eV, so the values aren't converged to better than that. In a cell of twice the area, charge +1 relaxed to other bonds, which is part of its change there.", "HSE06": -1.22, "HISS": -2.41, "r²SCAN": 0.5}, {"member": "0.2 Å into the amorphous HfO₂ from interface 2, amorphous InGa₃Zn₂O₈ over amorphous HfO₂ (started beside O125)", "note": "In HSE06's charge −2 the atoms that have moved or rebonded reach nearly or right across the cell, so that form may need its own periodic images. ", "HSE06": -0.66, "HISS": -1.85}, {"member": "1.3 Å into the amorphous InGa₃Zn₂O₈ from interface 2, amorphous InGa₃Zn₂O₈ over amorphous HfO₂ (started beside O133)", "note": "In charge −1 the atoms ended in different forms in HSE06 and r²SCAN, so part of their difference is one of structure. In HSE06's charge −1 and −2 the added atom has pushed one of the stack's own over 2 Å away. The place given is the added atom's, and the trap may lie several Å from it. A cell of twice the area moves HSE06's energy of charge −2 by -0.25 eV, so the values aren't converged to better than that. In a cell of twice the area, charge +2 relaxed to other bonds, which is part of its change there.", "HSE06": -0.66, "HISS": -1.67}, {"member": "1.7 Å into the amorphous InGa₃Zn₂O₈ from interface 2, amorphous InGa₃Zn₂O₈ over amorphous HfO₂ (started beside O204)", "note": "In HSE06's charge −1 and −2 the stack has rebonded well beyond the defect, and an atom over 5 Å away has moved by over 1 Å. Its energy and levels include that rearrangement. In HSE06's charge 0, −1 and −2 the added atom has pushed one of the stack's own over 2 Å away. The place given is the added atom's, and the trap may lie several Å from it. In HSE06's charge −1 and −2 the atoms that have moved or rebonded reach nearly or right across the cell, so that form may need its own periodic images. ", "HSE06": -0.8, "HISS": -1.89}, {"member": "1.7 Å into the amorphous InGa₃Zn₂O₈ from interface 2, amorphous InGa₃Zn₂O₈ over amorphous HfO₂ (started beside O102)", "note": "In HSE06's charge 0, −1 and −2 the added atom has displaced one of the stack's own, which leaves O181 or O133 as the interstitial. In HSE06's charge +1 the added atom has pushed one of the stack's own over 2 Å away. The place given is the added atom's, and the trap may lie several Å from it.", "HSE06": -1.01, "HISS": -2.12, "r²SCAN": 0.74}], "agreement": {"margin": 0.05, "all methods": {"on_each_member's_sign": {"agree": 3, "disagree": 2}, "on_each_pair's_order": {"agree": 8, "disagree": 0, "too_close_to_tell": 2}}, "HISS against HSE06": {"on_each_member's_sign": {"agree": 5, "disagree": 0}, "on_each_pair's_order": {"agree": 8, "disagree": 0, "too_close_to_tell": 2}, "mean_difference": -1.12, "mean_absolute_difference_as_percent_of_the_mean_size": 128.5, "mean_absolute_difference_in_changes_between_members_as_percent_of_their_mean_size": 31.3}, "r²SCAN against HSE06": {"on_each_member's_sign": {"agree": 0, "disagree": 2}, "on_each_pair's_order": {"agree": 1, "disagree": 0}, "mean_difference": 1.73, "mean_absolute_difference_as_percent_of_the_mean_size": 155.6, "mean_absolute_difference_in_changes_between_members_as_percent_of_their_mean_size": 14.3}}}, {"quantity": "the level +2/+1, in eV over the valence edge of amorphous InGa₃Zn₂O₈", "methods_and_checks": ["Plane-wave PAW DFT, with waves that fade out about a cutoff of 510 eV and end at 561, the one k-point (¼, ¼, ¼) and 0.01 eV of Gaussian smearing. The meta-GGA r²SCAN and the screened hybrid HSE06 each relaxed all the atoms, at a fixed lattice. Each cell is a periodic stack of 200 to 350 atoms or so, and a charge's images are corrected for in a model of layered dielectrics. Each charge has the lowest form that a search found near that site with the charge kept at the defect. Where a level lies outside the stack's gap, one of its charges is only metastable, and may lie several eV over a form that gives its carrier to the bands. A layer's band edges are calculated apart, in the same functional on a k-mesh, and lined up by the potential at its inner atoms. They are the bulk material's, and lack a thin layer's confinement, though a monolayer's are those of the lone sheet. A crystal's have r²SCAN's shift from spin–orbit coupling, which nothing else has, and a glass's lie in the tails of its bands. Against 10 measured levels of dangling bonds at Si and SiC under SiO₂, HSE06 was 0.58 eV off on average (28% of the gap). That failed our check, as it did no better between like cases than predicting no change. On Si its +1/0 levels were on average 0.31 eV too low (28%), and its 0/−1 levels 0.13 eV too high (12%). On SiC those of a C adatom over a second-layer C, which may not be the measured centre, were 2.01 eV too high (62%). Against 46 measured levels of main-group defects in bulk crystals, placed in the middle of such stacks' channels, HSE06 gave a value for 43, and was 0.13 eV off on average (7% of the gap). That missed our marks, but beat predicting no change between like cases. Against 24 measured levels of transition metals placed likewise, HSE06 was 0.18 eV off on average (13% of the gap). That passed our check. Against 9 measured levels in insulators, which are less surely assigned, HSE06 gave a value for 7, and was 0.54 eV off on average (8% of the insulator's calculated gap), mostly too low. That missed our marks, but beat predicting no change between like cases. Against 36 measured valence offsets at insulators, HSE06 was 0.73 eV off on average (36% of their size), mostly too low. That missed our marks, but beat predicting no change between like cases. HSE06's isotropic hyperfine couplings were a median of 22% from 9 measured ones. That missed our marks, but beat predicting no change between like cases."], "members": [{"member": "in charge +2, 3.7 Å into the amorphous HfO₂ from interface 2, amorphous InGa₃Zn₂O₈ over amorphous HfO₂; in charge +1, 3.5 Å into the amorphous HfO₂ from interface 2, amorphous InGa₃Zn₂O₈ over amorphous HfO₂ (started beside O194)", "note": "In charge +2 the atoms ended in different forms in HSE06 and r²SCAN, so part of their difference is one of structure. In HSE06's charge +1 the stack has rebonded well beyond the defect, and an atom over 5 Å away has moved by over 1 Å. Its energy and levels include that rearrangement. In HSE06's charge +2 two separate pairs of anions have bonded to each other (O106–O256 and O200–O261). A neutral interstitial makes one such peroxide, and the second takes the two holes. A level that makes it may be the stack's own, and the search reaches it beside only some defects. In HSE06's charge −1 and −2 the added atom has displaced one of the stack's own, which leaves O199 as the interstitial. A cell of twice the area moves HSE06's energy of charge +2 by -0.16 eV, so the values aren't converged to better than that. In a cell of twice the area, charge +1 relaxed to other bonds, which is part of its change there.", "HSE06": 0.74, "HISS": 1.12, "TASK": -0.39, "r²SCAN": -0.13}, {"member": "in charge +2, 0.2 Å into the amorphous HfO₂ from interface 2, amorphous InGa₃Zn₂O₈ over amorphous HfO₂; in charge +1, 0.1 Å into the amorphous HfO₂ from interface 2, amorphous InGa₃Zn₂O₈ over amorphous HfO₂ (started beside O125)", "note": "In HSE06's charge −2 the atoms that have moved or rebonded reach nearly or right across the cell, so that form may need its own periodic images. ", "HSE06": 0.6, "HISS": 1.18, "TASK": -0.82}, {"member": "in charge +2, 1.3 Å into the amorphous InGa₃Zn₂O₈ from interface 2, amorphous InGa₃Zn₂O₈ over amorphous HfO₂; in charge +1, 1.1 Å into the amorphous InGa₃Zn₂O₈ from interface 2, amorphous InGa₃Zn₂O₈ over amorphous HfO₂ (started beside O133)", "note": "In charge −1 the atoms ended in different forms in HSE06 and r²SCAN, so part of their difference is one of structure. In HSE06's charge −1 and −2 the added atom has pushed one of the stack's own over 2 Å away. The place given is the added atom's, and the trap may lie several Å from it. A cell of twice the area moves HSE06's energy of charge −2 by -0.25 eV, so the values aren't converged to better than that. In a cell of twice the area, charge +2 relaxed to other bonds, which is part of its change there.", "HSE06": 0.17, "HISS": 0.66, "TASK": -1.02}, {"member": "in charge +2, 1.7 Å into the amorphous InGa₃Zn₂O₈ from interface 2, amorphous InGa₃Zn₂O₈ over amorphous HfO₂; in charge +1, 2.5 Å into the amorphous InGa₃Zn₂O₈ from interface 2, amorphous InGa₃Zn₂O₈ over amorphous HfO₂ (started beside O204)", "note": "In HSE06's charge −1 and −2 the stack has rebonded well beyond the defect, and an atom over 5 Å away has moved by over 1 Å. Its energy and levels include that rearrangement. In HSE06's charge 0, −1 and −2 the added atom has pushed one of the stack's own over 2 Å away. The place given is the added atom's, and the trap may lie several Å from it. In HSE06's charge −1 and −2 the atoms that have moved or rebonded reach nearly or right across the cell, so that form may need its own periodic images. ", "HSE06": 0.39, "HISS": 0.82, "TASK": -0.73}, {"member": "in charge +2, 1.7 Å into the amorphous InGa₃Zn₂O₈ from interface 2, amorphous InGa₃Zn₂O₈ over amorphous HfO₂; in charge +1, 2.6 Å into the amorphous InGa₃Zn₂O₈ from interface 2, amorphous InGa₃Zn₂O₈ over amorphous HfO₂ (started beside O102)", "note": "In HSE06's charge 0, −1 and −2 the added atom has displaced one of the stack's own, which leaves O181 or O133 as the interstitial. In HSE06's charge +1 the added atom has pushed one of the stack's own over 2 Å away. The place given is the added atom's, and the trap may lie several Å from it.", "HSE06": 0.53, "HISS": 0.98, "TASK": -0.61, "r²SCAN": -0.41}], "agreement": {"margin": 0.05, "HISS against HSE06": {"on_each_member's_sign": {"agree": 5, "disagree": 0}, "on_each_pair's_order": {"agree": 9, "disagree": 1}, "mean_difference": 0.466, "mean_absolute_difference_as_percent_of_the_mean_size": 95.9, "mean_absolute_difference_in_changes_between_members_as_percent_of_their_mean_size": 34.1}, "TASK against HSE06": {"on_each_member's_sign": {"agree": 0, "disagree": 5}, "on_each_pair's_order": {"agree": 8, "disagree": 2}, "mean_difference": -1.2, "mean_absolute_difference_as_percent_of_the_mean_size": 246.9, "mean_absolute_difference_in_changes_between_members_as_percent_of_their_mean_size": 48.9}, "r²SCAN against HSE06": {"on_each_member's_sign": {"agree": 0, "disagree": 2}, "on_each_pair's_order": {"agree": 1, "disagree": 0}, "mean_difference": -0.905, "mean_absolute_difference_as_percent_of_the_mean_size": 142.5, "mean_absolute_difference_in_changes_between_members_as_percent_of_their_mean_size": 33.3}}}, {"quantity": "the formation energy of charge +1, in eV, with atoms exchanged with their elements and the Fermi level at the valence edge of amorphous InGa₃Zn₂O₈", "methods_and_checks": ["Plane-wave PAW DFT, with waves that fade out about a cutoff of 510 eV and end at 561, the one k-point (¼, ¼, ¼) and 0.01 eV of Gaussian smearing. The meta-GGA r²SCAN and the screened hybrid HSE06 each relaxed all the atoms, at a fixed lattice. Each cell is a periodic stack of 200 to 350 atoms or so, and a charge's images are corrected for in a model of layered dielectrics. Each charge has the lowest form that a search found near that site with the charge kept at the defect. Where a level lies outside the stack's gap, one of its charges is only metastable, and may lie several eV over a form that gives its carrier to the bands. A layer's band edges are calculated apart, in the same functional on a k-mesh, and lined up by the potential at its inner atoms. They are the bulk material's, and lack a thin layer's confinement, though a monolayer's are those of the lone sheet. A crystal's have r²SCAN's shift from spin–orbit coupling, which nothing else has, and a glass's lie in the tails of its bands. Against 10 measured levels of dangling bonds at Si and SiC under SiO₂, HSE06 was 0.58 eV off on average (28% of the gap). That failed our check, as it did no better between like cases than predicting no change. On Si its +1/0 levels were on average 0.31 eV too low (28%), and its 0/−1 levels 0.13 eV too high (12%). On SiC those of a C adatom over a second-layer C, which may not be the measured centre, were 2.01 eV too high (62%). Against 46 measured levels of main-group defects in bulk crystals, placed in the middle of such stacks' channels, HSE06 gave a value for 43, and was 0.13 eV off on average (7% of the gap). That missed our marks, but beat predicting no change between like cases. Against 24 measured levels of transition metals placed likewise, HSE06 was 0.18 eV off on average (13% of the gap). That passed our check. Against 9 measured levels in insulators, which are less surely assigned, HSE06 gave a value for 7, and was 0.54 eV off on average (8% of the insulator's calculated gap), mostly too low. That missed our marks, but beat predicting no change between like cases. Against 36 measured valence offsets at insulators, HSE06 was 0.73 eV off on average (36% of their size), mostly too low. That missed our marks, but beat predicting no change between like cases. HSE06's isotropic hyperfine couplings were a median of 22% from 9 measured ones. That missed our marks, but beat predicting no change between like cases."], "members": [{"member": "3.5 Å into the amorphous HfO₂ from interface 2, amorphous InGa₃Zn₂O₈ over amorphous HfO₂ (started beside O194)", "note": "In charge +2 the atoms ended in different forms in HSE06 and r²SCAN, so part of their difference is one of structure. In HSE06's charge +1 the stack has rebonded well beyond the defect, and an atom over 5 Å away has moved by over 1 Å. Its energy and levels include that rearrangement. In HSE06's charge +2 two separate pairs of anions have bonded to each other (O106–O256 and O200–O261). A neutral interstitial makes one such peroxide, and the second takes the two holes. A level that makes it may be the stack's own, and the search reaches it beside only some defects. In HSE06's charge −1 and −2 the added atom has displaced one of the stack's own, which leaves O199 as the interstitial. A cell of twice the area moves HSE06's energy of charge +2 by -0.16 eV, so the values aren't converged to better than that. In a cell of twice the area, charge +1 relaxed to other bonds, which is part of its change there.", "HSE06": -0.48, "HISS": -1.29, "r²SCAN": 0.37}, {"member": "0.1 Å into the amorphous HfO₂ from interface 2, amorphous InGa₃Zn₂O₈ over amorphous HfO₂ (started beside O125)", "note": "In HSE06's charge −2 the atoms that have moved or rebonded reach nearly or right across the cell, so that form may need its own periodic images. ", "HSE06": -0.05}, {"member": "1.1 Å into the amorphous InGa₃Zn₂O₈ from interface 2, amorphous InGa₃Zn₂O₈ over amorphous HfO₂ (started beside O133)", "note": "In charge −1 the atoms ended in different forms in HSE06 and r²SCAN, so part of their difference is one of structure. In HSE06's charge −1 and −2 the added atom has pushed one of the stack's own over 2 Å away. The place given is the added atom's, and the trap may lie several Å from it. A cell of twice the area moves HSE06's energy of charge −2 by -0.25 eV, so the values aren't converged to better than that. In a cell of twice the area, charge +2 relaxed to other bonds, which is part of its change there.", "HSE06": -0.49, "HISS": -1.01, "r²SCAN": 0.21}, {"member": "2.5 Å into the amorphous InGa₃Zn₂O₈ from interface 2, amorphous InGa₃Zn₂O₈ over amorphous HfO₂ (started beside O204)", "note": "In HSE06's charge −1 and −2 the stack has rebonded well beyond the defect, and an atom over 5 Å away has moved by over 1 Å. Its energy and levels include that rearrangement. In HSE06's charge 0, −1 and −2 the added atom has pushed one of the stack's own over 2 Å away. The place given is the added atom's, and the trap may lie several Å from it. In HSE06's charge −1 and −2 the atoms that have moved or rebonded reach nearly or right across the cell, so that form may need its own periodic images. ", "HSE06": -0.41, "HISS": -1.07, "r²SCAN": 0.41}, {"member": "2.6 Å into the amorphous InGa₃Zn₂O₈ from interface 2, amorphous InGa₃Zn₂O₈ over amorphous HfO₂ (started beside O102)", "note": "In HSE06's charge 0, −1 and −2 the added atom has displaced one of the stack's own, which leaves O181 or O133 as the interstitial. In HSE06's charge +1 the added atom has pushed one of the stack's own over 2 Å away. The place given is the added atom's, and the trap may lie several Å from it.", "HSE06": -0.48, "HISS": -1.14, "r²SCAN": 0.33}]}, {"quantity": "the level +1/0, in eV over the valence edge of amorphous InGa₃Zn₂O₈", "methods_and_checks": ["Plane-wave PAW DFT, with waves that fade out about a cutoff of 510 eV and end at 561, the one k-point (¼, ¼, ¼) and 0.01 eV of Gaussian smearing. The meta-GGA r²SCAN and the screened hybrid HSE06 each relaxed all the atoms, at a fixed lattice. Each cell is a periodic stack of 200 to 350 atoms or so, and a charge's images are corrected for in a model of layered dielectrics. Each charge has the lowest form that a search found near that site with the charge kept at the defect. Where a level lies outside the stack's gap, one of its charges is only metastable, and may lie several eV over a form that gives its carrier to the bands. A layer's band edges are calculated apart, in the same functional on a k-mesh, and lined up by the potential at its inner atoms. They are the bulk material's, and lack a thin layer's confinement, though a monolayer's are those of the lone sheet. A crystal's have r²SCAN's shift from spin–orbit coupling, which nothing else has, and a glass's lie in the tails of its bands. Against 10 measured levels of dangling bonds at Si and SiC under SiO₂, HSE06 was 0.58 eV off on average (28% of the gap). That failed our check, as it did no better between like cases than predicting no change. On Si its +1/0 levels were on average 0.31 eV too low (28%), and its 0/−1 levels 0.13 eV too high (12%). On SiC those of a C adatom over a second-layer C, which may not be the measured centre, were 2.01 eV too high (62%). Against 46 measured levels of main-group defects in bulk crystals, placed in the middle of such stacks' channels, HSE06 gave a value for 43, and was 0.13 eV off on average (7% of the gap). That missed our marks, but beat predicting no change between like cases. Against 24 measured levels of transition metals placed likewise, HSE06 was 0.18 eV off on average (13% of the gap). That passed our check. Against 9 measured levels in insulators, which are less surely assigned, HSE06 gave a value for 7, and was 0.54 eV off on average (8% of the insulator's calculated gap), mostly too low. That missed our marks, but beat predicting no change between like cases. Against 36 measured valence offsets at insulators, HSE06 was 0.73 eV off on average (36% of their size), mostly too low. That missed our marks, but beat predicting no change between like cases. HSE06's isotropic hyperfine couplings were a median of 22% from 9 measured ones. That missed our marks, but beat predicting no change between like cases."], "members": [{"member": "in charge +1, 3.5 Å into the amorphous HfO₂ from interface 2, amorphous InGa₃Zn₂O₈ over amorphous HfO₂; in charge 0, 3.4 Å into the amorphous HfO₂ from interface 2, amorphous InGa₃Zn₂O₈ over amorphous HfO₂ (started beside O194)", "note": "In HSE06 these two charges are never the lowest together. In charge +2 the atoms ended in different forms in HSE06 and r²SCAN, so part of their difference is one of structure. In HSE06's charge +1 the stack has rebonded well beyond the defect, and an atom over 5 Å away has moved by over 1 Å. Its energy and levels include that rearrangement. In HSE06's charge +2 two separate pairs of anions have bonded to each other (O106–O256 and O200–O261). A neutral interstitial makes one such peroxide, and the second takes the two holes. A level that makes it may be the stack's own, and the search reaches it beside only some defects. In HSE06's charge −1 and −2 the added atom has displaced one of the stack's own, which leaves O199 as the interstitial. A cell of twice the area moves HSE06's energy of charge +2 by -0.16 eV, so the values aren't converged to better than that. In a cell of twice the area, charge +1 relaxed to other bonds, which is part of its change there.", "HSE06": 1.54, "HISS": 2.27, "TASK": 0.64, "r²SCAN": 0.5}, {"member": "in charge +1, 0.1 Å into the amorphous HfO₂ from interface 2, amorphous InGa₃Zn₂O₈ over amorphous HfO₂; in charge 0, 0.1 Å into the amorphous HfO₂ from interface 2, amorphous InGa₃Zn₂O₈ over amorphous HfO₂ (started beside O125)", "note": "In HSE06's charge −2 the atoms that have moved or rebonded reach nearly or right across the cell, so that form may need its own periodic images. ", "HSE06": 0.68, "HISS": 1.17, "TASK": -0.45, "r²SCAN": -0.23}, {"member": "in charge +1, 1.1 Å into the amorphous InGa₃Zn₂O₈ from interface 2, amorphous InGa₃Zn₂O₈ over amorphous HfO₂; in charge 0, 1.0 Å into the amorphous InGa₃Zn₂O₈ from interface 2, amorphous InGa₃Zn₂O₈ over amorphous HfO₂ (started beside O133)", "note": "In charge −1 the atoms ended in different forms in HSE06 and r²SCAN, so part of their difference is one of structure. In HSE06's charge −1 and −2 the added atom has pushed one of the stack's own over 2 Å away. The place given is the added atom's, and the trap may lie several Å from it. A cell of twice the area moves HSE06's energy of charge −2 by -0.25 eV, so the values aren't converged to better than that. In a cell of twice the area, charge +2 relaxed to other bonds, which is part of its change there.", "HSE06": 1.03, "HISS": 1.42, "TASK": 0.29, "r²SCAN": 0.19}, {"member": "in charge +1, 2.5 Å into the amorphous InGa₃Zn₂O₈ from interface 2, amorphous InGa₃Zn₂O₈ over amorphous HfO₂; in charge 0, 0.0 Å into the amorphous HfO₂ from interface 2, amorphous InGa₃Zn₂O₈ over amorphous HfO₂ (started beside O204)", "note": "In HSE06's charge −1 and −2 the stack has rebonded well beyond the defect, and an atom over 5 Å away has moved by over 1 Å. Its energy and levels include that rearrangement. In HSE06's charge 0, −1 and −2 the added atom has pushed one of the stack's own over 2 Å away. The place given is the added atom's, and the trap may lie several Å from it. In HSE06's charge −1 and −2 the atoms that have moved or rebonded reach nearly or right across the cell, so that form may need its own periodic images. ", "HSE06": 1.03, "HISS": 1.57, "TASK": -0.09, "r²SCAN": 0.04}, {"member": "in charge +1, 2.6 Å into the amorphous InGa₃Zn₂O₈ from interface 2, amorphous InGa₃Zn₂O₈ over amorphous HfO₂; in charge 0, 0.1 Å into the amorphous HfO₂ from interface 2, amorphous InGa₃Zn₂O₈ over amorphous HfO₂ (started beside O102)", "note": "In HSE06's charge 0, −1 and −2 the added atom has displaced one of the stack's own, which leaves O181 or O133 as the interstitial. In HSE06's charge +1 the added atom has pushed one of the stack's own over 2 Å away. The place given is the added atom's, and the trap may lie several Å from it.", "HSE06": 1.1, "HISS": 1.65, "TASK": -0.01, "r²SCAN": 0.11}], "agreement": {"margin": 0.05, "HISS against HSE06": {"on_each_member's_sign": {"agree": 5, "disagree": 0}, "on_each_pair's_order": {"agree": 9, "disagree": 0, "too_close_to_tell": 1}, "mean_difference": 0.54, "mean_absolute_difference_as_percent_of_the_mean_size": 50.2, "mean_absolute_difference_in_changes_between_members_as_percent_of_their_mean_size": 41.3}, "TASK against HSE06": {"on_each_member's_sign": {"agree": 2, "disagree": 2, "too_close_to_tell": 1}, "on_each_pair's_order": {"agree": 8, "disagree": 1, "too_close_to_tell": 1}, "mean_difference": -1.0, "mean_absolute_difference_as_percent_of_the_mean_size": 92.9, "mean_absolute_difference_in_changes_between_members_as_percent_of_their_mean_size": 55.9}, "r²SCAN against HSE06": {"on_each_member's_sign": {"agree": 3, "disagree": 1, "too_close_to_tell": 1}, "on_each_pair's_order": {"agree": 8, "disagree": 1, "too_close_to_tell": 1}, "mean_difference": -0.954, "mean_absolute_difference_as_percent_of_the_mean_size": 88.7, "mean_absolute_difference_in_changes_between_members_as_percent_of_their_mean_size": 26.8}}}]}